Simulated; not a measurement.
{"material": "YIrSi3", "space_group": "I4mm (107)", "method": "Plane-wave PAW DFT in our DFT code, on a perfect, fully ordered crystal, which may really be disordered, or stable only at another pressure or temperature. The main method, r²SCAN, relaxed it at 0 K within its space group, and searched its primitive cell for a lower electronic or magnetic state. Its Fermi surface is in r²SCAN, PBEsol, LAK (the meta-GGA of Lebeda, Aschebrock and Kümmel), HSE06 and r²SCAN with spin–orbit coupling, all from that structure and any moments, with no further search. Spin–orbit coupling is left out unless it's named. The interpolated bands were cut into sheets at a row of energies, for a thermal mean at 295 K, and Chambers's formula was summed over the electrons' semiclassical orbits on them, without magnetic breakdown. Except in any section on phonons, the scattering isn't calculated. Every state is assumed to have either the same mean free path λ or the same relaxation time, whose size then cancels from the weak-field Hall coefficient.", "definitions": "The Hall tensor R is that of E = (R B) × J, and is negative for electrons. Its mean is a third of its trace. The Hall density is 1/|eR|, from that mean, and counts the carriers only for a single round pocket. ρλ is the resistivity times an equal path, and its mean is that of the mean conductivity. The Hall mobility is the size of the mean R over the mean resistivity, so in an anisotropic metal it mixes directions. It's left out where the anisotropy is extreme, or puts it above the mobility for every choice of axes. The ballistic conductance is per area of the named plane. x lies along a, y in the plane of a and b, and z at right angles to both.", "tests": "Our tests, as shares of a Hall tensor's largest component (or of 0.5e-10 m³/C, if that is more), for assumed scattering: in the main method, finer meshes and sheets moved about 4,000 metals' tensors at 0 K by a median 0.3%, about one in 100 by over 10%, and the worst by 56%. Our own sum over the triangles stands in for the orbits where the usual sheets failed, where ρλ differs over tenfold between directions, or where the tensors at 0 and 295 K lie very far apart. In PBEsol, VASP with BoltzTraP2 repeated 131 cells of up to 8 atoms within a median 2.5% for equal paths and 5% for equal times, though a tenth were over about 20% off, and the worst 73%. The finer settings moved the mean transverse magnetoresistance at 100 T nm by a median 0.3% of itself and up to 20%, where it's over 0.001%. HSE06's k-mesh is twice as coarse as the others', and neither it nor the phonons' meshes were tested.", "lab_check": "Our Hall coefficients missed their lab check, which was fixed beforehand for equal paths. In 15 nonmagnetic compounds at room temperature, two of them silicides and none an aluminide, the main method's differed from the measured ones by a median 59%, with one sign wrong, and 5 of 14 elements' signs were wrong too. For equal times the compounds' differed by 57%, with no sign wrong. With the phonons' own scattering they differed by 39%, with no sign wrong, in the 14 that gave a value. Most of the measurements are of films or were read off figures, and three doubtful ones were left out. Other studies of three of our worst misses, which we looked for only afterwards, differ from those used by up to tenfold and lie nearer to ours, so these figures may overstate our errors up to twofold.", "series": ["Crystals in I4mm with 1 Ir, 1+2 Si and 1 X in the primitive cell: Hall coefficients"], "doubts": ["Some of these results are doubtful; see the notes after them."], "with_the_phonons'_scattering": "Its phonons weren't calculated, so its stability is unchecked too.", "Hall_coefficient_at_295_K_for_assumed_scattering_1e-10_m3_C": {"r²SCAN": {"equal_mean_free_paths": {"field along a": 0.877, "field along c": 1.84, "mean": 1.2}, "equal_relaxation_times": {"field along a": 0.817, "field along c": 1.89, "mean": 1.18}}, "PBEsol": {"equal_mean_free_paths": {"field along a": -0.12, "field along c": 2.68, "mean": 0.812}, "equal_relaxation_times": {"field along a": -0.016, "field along c": 2.36, "mean": 0.776}}, "LAK": {"equal_mean_free_paths": {"field along a": 0.987, "field along c": 1.41, "mean": 1.13}, "equal_relaxation_times": {"field along a": 0.877, "field along c": 1.62, "mean": 1.12}}, "HSE06": {"equal_mean_free_paths": {"field along a": 0.442, "field along c": 1.95, "mean": 0.943}, "equal_relaxation_times": {"field along a": 0.399, "field along c": 1.66, "mean": 0.818}}, "r²SCAN with spin–orbit coupling": {"equal_mean_free_paths": {"field along a": -0.214, "field along c": 0.559, "mean": 0.043}, "equal_relaxation_times": {"field along a": -0.142, "field along c": 0.433, "mean": 0.049}}}, "its_mean_for_equal_paths": {"sign": "It's within 0.05e-10 m³/C of zero in at least one method, so its sign is unsure.", "range_across_methods_1e-10_m3_C": 1.16, "as_percent_of_their_mean_size": 140.0}, "from_that_mean": {"r²SCAN": {"sign": "as of holes", "Hall_density_1e22_per_cm3": 5.21, "Hall_density_per_atom": 0.889, "Hall_mobility_for_each_nm_of_path_cm2_V_s": 0.596}, "PBEsol": {"sign": "as of holes", "Hall_density_1e22_per_cm3": 7.68, "Hall_density_per_atom": 1.31, "Hall_mobility_for_each_nm_of_path_cm2_V_s": 0.402}, "LAK": {"sign": "as of holes", "Hall_density_1e22_per_cm3": 5.53, "Hall_density_per_atom": 0.943, "Hall_mobility_for_each_nm_of_path_cm2_V_s": 0.56}, "HSE06": {"sign": "as of holes", "Hall_density_1e22_per_cm3": 6.62, "Hall_density_per_atom": 1.13, "Hall_mobility_for_each_nm_of_path_cm2_V_s": 0.447}}, "by_band_in_r²SCAN_for_equal_paths": {"about": "The bands near the Fermi level, upwards in energy, but for those with next to no part. Two that a screw axis sticks together on a face of the zone count as one.", "bands": [{"percent_of_the_conductivity": 5.7, "part_of_the_mean_Hall_coefficient_1e-10_m3_C": 2.07}, {"percent_of_the_conductivity": 39.8, "part_of_the_mean_Hall_coefficient_1e-10_m3_C": 2.68}, {"percent_of_the_conductivity": 54.4, "part_of_the_mean_Hall_coefficient_1e-10_m3_C": -3.55}]}, "magnetoresistance": {"about": "The rise of the resistivity in a field, in % and to no finer than 0.001, for equal paths. It depends only on the field times the path. A mean is over fields and currents along x, y and z. These values have no lab check.", "transverse_mean": {"r²SCAN": {"100 T nm": 0.89, "1000 T nm": 29.0}, "PBEsol": {"100 T nm": 1.0, "1000 T nm": 30.0}, "LAK": {"100 T nm": 0.86, "1000 T nm": 29.0}, "HSE06": {"100 T nm": 0.8, "1000 T nm": 27.0}, "r²SCAN with spin–orbit coupling": {"100 T nm": 0.77, "1000 T nm": 28.0}}, "longitudinal_mean": {"r²SCAN": {"100 T nm": 0.29, "1000 T nm": 9.6}, "PBEsol": {"100 T nm": 0.34, "1000 T nm": 10.0}, "LAK": {"100 T nm": 0.29, "1000 T nm": 9.4}, "HSE06": {"100 T nm": 0.24, "1000 T nm": 8.3}, "r²SCAN with spin–orbit coupling": {"100 T nm": 0.33, "1000 T nm": 11.0}}, "in_r²SCAN_at_100_T_nm": {"field along x": {"current along x": 0.37, "current along y": 1.2, "current along z": 0.54}, "field along y": {"current along x": 1.2, "current along y": 0.37, "current along z": 0.54}, "field along z": {"current along x": 0.95, "current along y": 0.95, "current along z": 0.14}}}, "Fermi_surface": {"r²SCAN": {"rho_lambda_1e-16_ohm_m2": {"along a": 21.1, "along c": 18.3, "mean": 20.1}, "mean_speed_1e5_m_s": 7.21, "ballistic_conductance_1e15_S_m2": {"(001)": 0.369, "(100)": 0.355, "(110)": 0.359, "(101)": 0.374, "(111)": 0.362}}, "PBEsol": {"rho_lambda_1e-16_ohm_m2": {"along a": 20.8, "along c": 19.1, "mean": 20.2}, "mean_speed_1e5_m_s": 6.57, "ballistic_conductance_1e15_S_m2": {"(001)": 0.361, "(100)": 0.357, "(110)": 0.361, "(101)": 0.373, "(111)": 0.364}}, "LAK": {"rho_lambda_1e-16_ohm_m2": {"along a": 21.3, "along c": 18.2, "mean": 20.1}, "mean_speed_1e5_m_s": 7.31, "ballistic_conductance_1e15_S_m2": {"(001)": 0.369, "(100)": 0.352, "(110)": 0.357, "(101)": 0.371, "(111)": 0.36}}, "HSE06": {"rho_lambda_1e-16_ohm_m2": {"along a": 22.5, "along c": 18.7, "mean": 21.1}, "mean_speed_1e5_m_s": 8.1, "ballistic_conductance_1e15_S_m2": {"(001)": 0.359, "(100)": 0.335, "(110)": 0.339, "(101)": 0.355, "(111)": 0.341}}, "r²SCAN with spin–orbit coupling": {"rho_lambda_1e-16_ohm_m2": {"along a": 22.1, "along c": 18.7, "mean": 20.9}, "mean_speed_1e5_m_s": 7.0, "ballistic_conductance_1e15_S_m2": {"(001)": 0.357, "(100)": 0.338, "(110)": 0.344, "(101)": 0.358, "(111)": 0.346}}}, "at_0_K": {"Hall_coefficient_1e-10_m3_C": {"r²SCAN": {"equal_mean_free_paths": {"field along a": 0.816, "field along c": 1.82, "mean": 1.15}, "equal_relaxation_times": {"field along a": 0.828, "field along c": 1.88, "mean": 1.18}}}, "largest_change_of_a_component_with_finer_meshes_and_sheets_in_r²SCAN": {"equal_mean_free_paths": {"1e-10_m3_C": 0.006, "percent_of_the_largest_component": 0.4}, "equal_relaxation_times": {"1e-10_m3_C": 0.001, "percent_of_the_largest_component": 0.1}}}, "copper_calculated_likewise": {"Hall_coefficient_at_295_K_1e-10_m3_C": {"with_the_phonons'_scattering": {"r²SCAN": -0.399, "PBEsol": -0.389, "RPBE": -0.477}, "equal_mean_free_paths": {"r²SCAN": -0.357, "PBEsol": -0.358, "LAK": -0.35, "HSE06": -0.375}, "equal_relaxation_times": {"r²SCAN": -0.452, "PBEsol": -0.453, "LAK": -0.444, "HSE06": -0.472}}, "transverse_magnetoresistance_at_100_T_nm_percent": {"r²SCAN": 0.027, "PBEsol": 0.027, "LAK": 0.027, "HSE06": 0.028}}, "structure_in_r²SCAN": {"conventional_cell": {"lengths_A": [4.1742, 4.1742, 9.7837], "angles_deg": [90.0, 90.0, 90.0]}, "primitive_vectors_A": [[-2.0871, 2.0871, 4.8919], [2.0871, -2.0871, 4.8919], [2.0871, 2.0871, -4.8919]], "fractional_sites": [["Y", 0.0001, 0.0001, 0.0], ["Ir", 0.3451, 0.3451, 0.0], ["Si", 0.5826, 0.5826, 0.0], ["Si", 0.733, 0.233, 0.5], ["Si", 0.233, 0.733, 0.5]]}, "notes_on_the_results": {"doubts": ["In r²SCAN its bands' parts of the mean Hall coefficient for equal paths nearly cancel, so unequal scattering could change even its sign."]}, "run_times": ["r²SCAN relaxation of the crystal, with a search for lower electronic states, in our DFT code (5 atoms): 574 s on 32 vCPUs (Intel Xeon).", "r²SCAN Fermi sheets at 295 K, with their orbits in a magnetic field, in our DFT code (5 atoms): 46 s on 16 vCPUs (AMD EPYC).", "r²SCAN Fermi sheets at 0 K, with their orbits in a magnetic field, in our DFT code, 2 runs (5 atoms): 25 to 80 s each on 16 vCPUs (AMD EPYC, Intel Xeon).", "PBEsol Fermi sheets at 295 K, with their orbits in a magnetic field, in our DFT code (5 atoms): 54 s on 16 vCPUs (Intel Xeon).", "LAK Fermi sheets at 295 K, with their orbits in a magnetic field, in our DFT code (5 atoms): 63 s on 16 vCPUs (Intel Xeon).", "HSE06 Fermi sheets at 295 K, with their orbits in a magnetic field, in our DFT code (5 atoms): 46 s on 16 vCPUs (AMD EPYC).", "r²SCAN with spin–orbit coupling Fermi sheets at 295 K, with their orbits in a magnetic field, in our DFT code (5 atoms): 283 s on 16 vCPUs (Intel Xeon)."]}